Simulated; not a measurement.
{"film": "amorphous Na₂Si₂O₅", "guest": "Mn", "method": "Plane-wave PAW DFT in our DFT code, at Γ, in fixed periodic cells with one added atom of the guest. Many starts were proposed by a learned potential, and r²SCAN found every structure here, with a cutoff of 330 eV, coarse grids and a held total spin. Energies are single points at those structures, with a free spin and the program's search for lower electronic states, in r²SCAN, r²SCAN+rVV10 and PBEsol at 570 eV, and in HSE06 and DD-PBE0 at 510 eV. (The cutoffs are smooth, and the program's warnings quote their upper ends, 10% higher.) Another method may prefer another site, spin or path than r²SCAN's. DD-PBE0 is PBE0 with 1/ε∞ of exact exchange, here 0.44. A full shell with a wide gap was tested for a magnetic state only in r²SCAN. There is no spin–orbit coupling, and no thermal or zero-point term. A cell's highest filled and lowest empty Kohn–Sham levels are given where they lie at the guest, shifted for its images, which can put them outside the gap.", "cells": "The film is modelled by 6 periodic cells, with no surface, which were chosen from 8 for a low energy, a wide gap and few dangling bonds. First the learned potential PET-MAD-S 1.6 quenched them from the melt at a median rate of about 70 K/ps, with springs to keep hot anions from pairing. r²SCAN, in an earlier build of our DFT code, then aged each by keeping whichever of over 100 local disturbances lowered it, and r²SCAN+rVV10 relaxed it to zero stress. This record uses 2 of them.", "check_against_measurements": "We found no measured energy of solution or charge level to check these against. Ten ions' bonds in silica, two silicate glasses and As₂Se₃ were a mean of 3.7% from those in X-ray absorption, and mostly too long, which missed our mark of 3%. The measured ions have compensating charges nearby, which these lack, and six are in a glass of another composition.", "known_errors": "Cells scatter by a median 0.14 eV, and in 10 trials another seed's first search moved the stablest energy by a mean of 0.15 eV (each about 6% of a typical one), and at worst by 0.65 eV. In cells four times as large, 9 energies at charge +1 moved by a mean of 0.02 eV (about 1%), 16 at +2 by 0.10 eV (2%), and 10 at higher charges by 0.25 eV (5%), and at worst by 0.53 eV. About a tenth of charged sites have a potential that is centred away from the guest, and can be further off. VASP's r²SCAN, at the same structures, differed from 21 energies of solution by a mean of 0.04 eV (1.5%). A search twice as hard found a site over 0.1 eV lower for 16 of 81 charges, and ended that much higher for 3. Real films have rarer and deeper sites, and other defects, than a few small cells do, and their density may differ.", "film_alone": {"atoms_in_a_cell": {"Na": 24, "O": 60, "Si": 24}, "density_g_per_cm3": 2.49, "r²SCAN_permittivity_at_Γ_as_a_median_of_three_cells": {"static": 5.92, "optical": 2.27}, "gap_at_Γ_eV": {"r²SCAN": 4.28, "r²SCAN+rVV10": 4.16, "PBEsol": 3.69, "HSE06": 5.36, "DD-PBE0": 8.0}}, "definitions": "An energy of solution is that of moving one atom from its own crystal (Mn started in its antiferromagnetic tetragonal (γ) form, which in r²SCAN and r²SCAN+rVV10 slides to bcc, relaxed in each semilocal method on a dense mesh), or from the vacuum, to the lowest site found in a cell. Any electrons go to or from the middle of that method's gap. A real contact sets another Fermi level, and each eV higher adds the charge × 1 eV, so a negative energy needn't mean that the metal dissolves. A charge is the whole cell's, and needn't be the guest's oxidation state. Its images are corrected by Kumagai and Oba's scheme. Charges from 0 to +3 were tried. A learned potential relaxed over 100 starts in a cell, in its voids and its bonds, and at each charge r²SCAN relaxed the lowest few and some others. In cell 1 r²SCAN also started from low sites found there for Ru and Ti. In cell 2 r²SCAN also started from low sites found there for Co, Zn and Rh. The guest replaces no atom, so a slow reaction with the film could end lower. A charge has values only if r²SCAN leaves no loose electron, hole or spin in the film in at least half of the cells, though the film's own bonds may take up or give a pair of electrons. A level under 0 or over the gap lies in a band. Two of the film's atoms count as bonded up to 0.33 Å over their covalent radii's sum, unless both are Si, Ge, B or P and they share two or more N, O or C neighbours. A bond is listed as broken or made only if their distance also changes by over 0.5 Å, and a metal's contacts with metals, Si or Ge aren't listed.", "references'_moments_μB": {"the_free_atom": 5.0, "an_atom_of_its_crystal": {"r²SCAN": 3.7, "r²SCAN+rVV10": 3.7, "PBEsol": 0.9}}, "methods_agree_on": {"the_sign_from_its_crystal": false, "the_sign_from_the_free_atom": true}, "doubts": ["The cells are too small for a higher charge, which may be stabler.", "Some of these results are doubtful; see the notes after them."], "notes_on_the_results": {"doubts": ["At charge +1 in cell 2, in r²SCAN, r²SCAN+rVV10, PBEsol, HSE06 and DD-PBE0, an electron lies in the film, away from the guest.", "At charge +1 in cell 2, the program questions the state or energy in HSE06 and DD-PBE0 (gap_may_close)."]}, "run_times": ["the guest's starting places, by geometry alone, 2 runs: 9 s each on 4 vCPUs (AMD EPYC 9755).", "relaxations with a learned potential, and not DFT, 16 runs (109 atoms): 5 to 37 s each on one shared H100.", "relaxations at each charge, in r²SCAN at the searches' cutoff, in our DFT code, 2 runs (109 atoms): 234 to 246 s each on one H100.", "relaxations at each charge, in r²SCAN at the searches' cutoff, in our DFT code, 10 runs (109 atoms): 724 to 1,732 s each on 4 vCPUs (AMD EPYC 9755).", "relaxations of the film with the guest taken out, in r²SCAN at the searches' cutoff, in our DFT code, 6 runs (108 atoms): 300 to 608 s each on 4 vCPUs (AMD EPYC 9755).", "single points in r²SCAN, with the search for lower states, in our DFT code, 6 runs (108 atoms): 91 to 214 s each on 8 vCPUs (AMD EPYC 9755).", "single points in r²SCAN, then r²SCAN+rVV10, then PBEsol, with the search for lower states, in our DFT code, 10 runs (108 to 109 atoms): 43 to 323 s each on 8 vCPUs (AMD EPYC, AMD EPYC 9755).", "single points in HSE06, then DD-PBE0, with the search for lower states, in our DFT code, 2 runs (108 atoms): 13 to 14 s each on one H200.", "single points in HSE06, then DD-PBE0, with the search for lower states, in our DFT code, 8 runs (109 atoms): 28 to 40 s each on one H100.", "the free atom in r²SCAN, in our DFT code (1 atoms): 28 s on 8 vCPUs (AMD EPYC).", "the free atom in r²SCAN+rVV10, in our DFT code (1 atoms): 37 s on 8 vCPUs (AMD EPYC).", "the free atom in PBEsol, in our DFT code (1 atoms): 21 s on 8 vCPUs (AMD EPYC).", "the free atom in HSE06, in our DFT code (1 atoms): 31 s on 8 vCPUs (AMD EPYC).", "the free atom in DD-PBE0, in our DFT code (1 atoms): 77 s on 8 vCPUs (AMD EPYC 9755).", "the guest's own crystal, relaxed in r²SCAN, in our DFT code (2 atoms): 22 s on 8 vCPUs (AMD EPYC).", "the guest's own crystal, relaxed in r²SCAN+rVV10, in our DFT code (2 atoms): 30 s on 8 vCPUs (AMD EPYC).", "the guest's own crystal, relaxed in PBEsol, in our DFT code (2 atoms): 14 s on 8 vCPUs (AMD EPYC)."]}